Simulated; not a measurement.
{"formula": "Tl2SeO4", "space_group": "Pnma", "property": "the elastic constants, and the bulk, shear and Young's moduli", "method": {"name": "small strains, starting from the crystal as relaxed in r²SCAN", "program": "VASP 6.6.1", "run_in": "r²SCAN", "as_run": ["VASP strained the relaxed crystal, in r²SCAN."], "in_general": "The cell is strained slightly along each independent direction, its atoms are relaxed, and the elastic constants are read from the stresses, in the ground state's own method and magnetic order. The moduli are Hill's means for a dense polycrystal at 0 K. They say how a perfect crystal gives at first, and nothing of when it yields or breaks. Our DFT code, VASP or ABINIT gives the forces and stresses, and our own scripts fit the constants to them. Outside our DFT code they also relax the atoms, and they correct VASP's stress for its cutoff."}, "notes": ["VASP strained the relaxed crystal, in r²SCAN."], "structure": {"cell": {"a": 8.003, "b": 5.867, "c": 11.287}, "sites": [["Tl", "4c", 0.0193, 0.25, 0.2224], ["Tl", "4c", 0.3241, 0.25, 0.9157], ["Se", "4c", 0.2897, 0.25, 0.5708], ["O", "4c", 0.2573, 0.25, 0.4253], ["O", "4c", 0.4908, 0.25, 0.603], ["O", "8d", 0.2011, 0.0169, 0.625]], "relaxed_in": "r²SCAN", "starting_structure": "a measured one from the Crystallography Open Database"}, "values": {"bulk_modulus_in_GPa": 25, "shear_modulus_in_GPa": 7, "Young's_modulus_in_GPa": 20}, "notes_on_the_results": {"notes": ["Elastic constants in GPa (atoms relaxed under strains of about 1%, x along a and y in the plane of a and b): C₁₁ = 38.5, C₁₂ = 17.8, C₁₃ = 16.6, C₂₂ = 43.5, C₂₃ = 24.3, C₃₃ = 29.4, C₄₄ = 6.1, C₅₅ = 6.6, C₆₆ = 8.8.", "A polycrystal, by Hill's mean: bulk modulus 24.9 GPa, shear modulus 7.5 GPa, Young's modulus 20.4 GPa, Poisson's ratio 0.36."]}, "run_times": {"this_calculation": ["The learned potential PET-OMat, finite-difference Hessian to precondition DFT's relaxation, 7 runs (28 atoms): 10 to 13 s each on 4 vCPUs, summing to 83 s.", "VASP, r²SCAN relaxation in a fixed cell for the elastic constants, 7 runs (28 atoms, 36 k-points): from 11 min (2 steps) to 52 min (8 steps) on 16 vCPUs (AMD EPYC), summing to 4.4 h.", "Together these used 70 vCPU-hours."]}}